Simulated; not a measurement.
{"step": "Ti(N(CH3)2)2Cl2* + Al(CH3)3* → Ti(N(CH3)2)2Cl* + Al(CH3)3Cl*", "face": "γ-TiAl(110)", "about": "Part of a network of reactions for the thermal atomic layer deposition of TiAl on itself. The slab was cut from the crystal at rev-vdW-DF2's lattice (a = 2.808, c = 4.064 Å), and is 8.4 Å thick, with its lowest 57% of atoms held and Al outermost. Its indices are those of the usual four-atom cell, whose a is √2 times that one. In rev-vdW-DF2 it had the lowest surface energy, by only 1 to 3%, of 8 endings of 5 low-index faces that aren't polar, each in its smallest cell, at chemical potentials midway between those of the film's equilibria with its two neighbouring solids. In rev-vdW-DF2's tests of this slab with Cl, CO and an adatom, a finer k-mesh than the energies' moved an energy of adsorption by up to 0.02 eV (1.3%), a wider cell (where the site was the same) by 0.02 eV (1.4%), and more held layers by 0.09 eV (6.0%), where the percentages are of those energies' mean size. The film is taken to be this form of the crystal, though it may grow in another, or be amorphous. The clean slab has no moment in rev-vdW-DF2, but r²SCAN+rVV10 has a magnetic state that is 5 meV an atom lower, which isn't used.", "method": "Plane-wave PAW DFT in our DFT code. rev-vdW-DF2 made the structures and vibrations, from starts that learned potentials proposed, and r²SCAN+rVV10, optB88-vdW and RPBE are single points on those structures. optB88-vdW is close kin to rev-vdW-DF2, so their agreement shows little, and RPBE has no dispersion, so it binds large fragments too weakly. A star marks what is adsorbed. Each fragment is alone in its cell on a clean face, where a film that grows is crowded and rough. Energies are electronic, with no zero-point energy unless they say so. The slab is Al64Ti48, with its lowest 64 atoms held, in a cell of 1.83 nm² by 27.5 Å, with a dipole correction. Its k-mesh is 2×2 shifted for structures and 2×2 shifted for energies, which are extrapolated from a Gaussian smearing of 0.2 eV. Each energy had a search for lower electronic states. rev-vdW-DF2's also tested for a magnet, and the other methods have spin only where it found one. Wavenumbers are with the slab held still, so by the reduced mass the stretch of a bond to one of its atoms is too low, by up to about half where that atom is much the lighter. Reactants and products are each at their lowest found, and apart, from runs that aren't among those timed here. For a metal complex that any cycle doses, a whole silane, H2, O2, O3 and N2O, that is only among the forms in which it lands from the gas. Atoms count as bonded within 1.22 times the sum of their covalent radii plus 0.1 Å, and hollows of different stacking aren't told apart.", "search": "The learned potential PET-MAD began 18 scans and 40 guesses with the bonds half made, and refined the lowest, which it also tried at 24 other places. Another learned potential climbed from 32 copies of the lowest tops. DFT tried 2 of the lowest paths, and a lower one may exist. Moves between sites and conformers are taken to be faster than the step. One calculator jumped between all these structures, which is the likely cause of any warning on its trajectory's energy.", "known_errors": ["Against 15 barriers of small molecules on Ru, Rh, Ir and NiAl, derived from measurements (three are those of functionals that match molecular beams, one of them RPBE), the mean absolute error was 0.41 eV (46% of the mean size) in rev-vdW-DF2, 0.50 (55%) in r²SCAN+rVV10, 0.35 (39%) in optB88-vdW and 0.16 (18%) in RPBE. On average rev-vdW-DF2 put the 7 from the gas 0.56 eV (77%) too low, the 5 splittings on the surface 0.29 eV (31%) too low and the 3 recombinations 0.28 eV (22%) too high. In rev-vdW-DF2, 29 differences between them of over 0.2 eV (0.87 on average) were 58% off, and 86% had the right sign. So rev-vdW-DF2 missed our pass mark (0.2 eV and 25%, with differences under 50% off and 85% right in sign). RPBE met it. Trends between faces are barely tested. No measured case had a halogen, a precursor or a large ligand, or was on Mo or a silicide.", "In all 26 whole reactions that were checked against tabulated enthalpies (of metal halides, carbonyls and RuO₄), all four methods put the way from the gaseous precursor to the film too far uphill, by a mean 1.6 to 1.9 eV a molecule (47% to 57% of the mean size). Their spread doesn't show this error, and how it's shared among the steps is unknown.", "A random 162 steps were searched again on PET-MAD alone, about three times as hard and from another seed. In rev-vdW-DF2 its top was over 0.1 eV lower (about 14% of a typical barrier) in 24, and that much higher in 11. Only 10 of the lower ones were converged saddles that lead to the products, and those were at most 0.5 eV lower.", "As a test of the program alone, VASP made r²SCAN+rVV10 single points on the same structures for 1099 steps of smaller fragments without spin. Its barriers differed from our DFT code's by a mean 0.004 eV (0.6% of their mean size), and by at most 0.03."], "outcome": "The top is a saddle that was converged on DFT's forces, with a negative curvature along its mode. DFT relaxations from its two sides gave the structures before and after it. Those could stop at 0.05 eV/Å, so either may be a shelf and no true minimum. It's the highest point of a path of several stages, not all of which DFT followed.", "top_above_the_reactants_eV": {"r²SCAN+rVV10": 1.07, "optB88-vdW": 0.65, "RPBE": 0.6}, "reaction_energy_eV": {"rev-vdW-DF2": 0.48, "r²SCAN+rVV10": 0.6, "optB88-vdW": 0.36, "RPBE": -0.06, "range": "0.66 eV, 176% of their mean size (0.24 eV without RPBE)", "signs": "differ, but only by RPBE's"}, "rates": {"about": "By transition-state theory, at kT/h over the highest in free energy of the top and the two sides, with no tunnelling, diffusion or count of equivalent paths. Where two fragments meet, a constant is per site, and is to be multiplied by both coverages. The adsorbate's atoms vibrate harmonically on a rigid slab, with imaginary modes and those under 50 cm⁻¹ raised to that, which understates the entropy of what is loosely bound.", "°C": [200, 300, 400], "forward": {"rev-vdW-DF2_zero_point_change_to_the_top_eV": -0.03, "rev-vdW-DF2_prefactor_over_the_top_at_300_°C_per_s": "1.3e+14", "log10_rate_constant_per_s": {"rev-vdW-DF2": [5.7, 7.2, 8.3], "r²SCAN+rVV10": [3.0, 5.0, 6.4], "optB88-vdW": [7.4, 8.7, 9.5], "RPBE": [8.0, 9.1, 9.9], "range": [5.0, 4.1, 3.5], "range_without_RPBE": [4.4, 3.7, 3.1]}}, "backward": {"rev-vdW-DF2_zero_point_change_to_the_top_eV": -0.01, "rev-vdW-DF2_prefactor_over_the_top_at_300_°C_per_s": "1.2e+12", "log10_rate_constant_per_s": {"rev-vdW-DF2": [8.6, 9.2, 9.6], "r²SCAN+rVV10": [7.2, 8.1, 8.7], "optB88-vdW": [9.1, 9.6, 10.0], "RPBE": [5.2, 6.4, 7.2], "range": [3.9, 3.2, 2.8], "range_without_RPBE": [1.9, 1.5, 1.3]}}}, "in_rev-vdW-DF2": {"apart": {"Ti(N(CH3)2)2Cl2*": "Ti to 4 Al and 1 Ti; N to 1 Al (×2); Cl to 1 Al (×2)", "Al(CH3)3*": "Al to 4 Al and 1 Ti; C to 1 Al (×2)", "Al(CH3)3Cl*": "C to 1 Al; Cl to 1 Al", "Ti(N(CH3)2)2Cl*": "Ti to 4 Al and 1 Ti; N to 1 Al (×2)"}, "along_the_path": {"before": {"eV_against_the_top_on_the_structures_mesh": -0.41, "parting_Ti1–Cl20_Å": 2.44, "forming_Cl20–Al22_Å": 2.71, "bonded": "Ti to 4 Al and 1 Ti; N to 1 Al (×2); Cl to 1 Al (×2)"}, "top": {"eV_against_the_top_on_the_structures_mesh": 0.0, "parting_Ti1–Cl20_Å": 3.57, "forming_Cl20–Al22_Å": 2.5, "bonded": "Ti to 4 Al and 1 Ti; N to 1 Al (×2); Cl to 1 Al (×2)"}, "after": {"eV_against_the_top_on_the_structures_mesh": -0.51, "parting_Ti1–Cl20_Å": 4.96, "forming_Cl20–Al22_Å": 2.49, "bonded": "Ti to 4 Al and 1 Ti; N to 1 Al (×2); Cl to 1 Al (×2)"}}, "at_the_top": {"bonds_to_the_slab_Å": {"Ti1–Ti(s)": [2.72], "Ti1–Al(s)": [2.84, 2.85, 2.86, 3.06], "N6–Al(s)": [1.98], "N15–Al(s)": [1.98], "Cl20–Al(s)": [2.56], "Cl21–Al(s)": [2.42]}, "own_bonds_Å": {"Ti1–N6": 2.19, "C2–N6": 1.48, "N6–C7": 1.48, "Ti1–N15": 2.21, "C11–N15": 1.48, "N15–C16": 1.48, "Ti1–Cl21": 2.4, "Cl20–Al22": 2.5, "Al22–C23": 2.01, "Al22–C27": 1.98, "Al22–C31": 1.97}, "bader_charge_e": -1.97, "bader_charges_e": {"Ti1": 1.2, "C2": 0.28, "N6": -1.36, "C7": 0.3, "C11": 0.29, "N15": -1.36, "C16": 0.29, "Cl20": -0.85, "Cl21": -0.74, "Al22": 2.28, "C23": -0.68, "C27": -0.7, "C31": -0.69}, "work_function_eV": {"clean": 4.27, "with_it": 4.36}, "d_band_centre_of_the_bonded_atoms_when_clean_eV": 1.13, "largest_move_of_a_slab_atom_Å": 0.24, "wavenumbers_cm-1": "55i 37 50 57 59 72 73 83 101 106 110 112 118 129 138 148 156 156 172 175 184 197 198 207 210 218 230 239 255 270 282 289 295 310 323 398 407 499 505 507 549 571 584 612 625 687 706 714 884 889 1010 1015 1069 1069 1087 1088 1103 1122 1123 1170 1178 1194 1197 1382 1385 1392 1393 1399 1401 1405 1407 1412 1412 1418 1420 1436 1436 1438 1441 1451 1452 2845 2864 2878 2894 2900 2901 2916 2926 2937 2943 2946 2952 2963 2980 2982 2987 2994 3017 3027 3039 3057", "structure_Å": "Ti1 0.00 0.00 1.55; C2 2.75 -0.77 2.71; H3 2.61 -1.66 2.08; H4 2.35 -1.00 3.72; H5 3.83 -0.58 2.81; N6 2.07 0.40 2.13; C7 2.47 1.58 2.93; H8 2.15 2.51 2.46; H9 3.57 1.60 3.02; H10 2.04 1.54 3.95; C11 -2.91 0.34 2.79; H12 -2.56 0.59 3.81; H13 -3.94 -0.07 2.87; H14 -2.94 1.27 2.21; N15 -2.02 -0.66 2.16; C16 -2.15 -1.90 2.97; H17 -3.21 -2.13 3.14; H18 -1.66 -1.79 3.95; H19 -1.70 -2.75 2.45; Cl20 0.77 -3.39 2.38; Cl21 -0.48 2.19 2.41; Al22 -0.07 -5.23 3.86; C23 -1.85 -5.63 3.02; H24 -2.73 -5.43 3.67; H25 -1.96 -4.96 2.14; H26 -1.92 -6.67 2.69; C27 1.36 -6.55 3.53; H28 1.16 -7.49 4.06; H29 1.46 -6.80 2.46; H30 2.35 -6.19 3.86; C31 -0.11 -4.24 5.57; H32 -0.34 -4.92 6.41; H33 -0.87 -3.44 5.59; H34 0.86 -3.77 5.80; Ti(s) 0.02 -0.12 -1.17; Al(s) 2.39 0.70 0.20; Al(s) -2.34 -0.97 0.23; Al(s) 0.09 2.43 0.06; Al(s) -0.06 -2.68 0.06"}}, "notes": ["Whatever has over nine atoms other than H is in a wider cell than the rest. Each energy is taken against its own cell's clean slab."], "run_times": ["a search for a fragment's poses with the learned potential PET-MAD (133 atoms): 1,785 s on 16 vCPUs (AMD EPYC).", "a search for a step's saddles with the learned potential PET-MAD (146 atoms): 3,373 s on 16 vCPUs (AMD EPYC).", "rev-vdW-DF2 search for a saddle and its ends in our DFT code, with the learned potential PET-MAD choosing the steps, 2 runs (146 atoms): 1,463 to 2,733 s each on 16 vCPUs (AMD EPYC, Intel Xeon).", "rev-vdW-DF2 relaxation of a slab in our DFT code (112 atoms): 58 s on 16 vCPUs (AMD EPYC).", "rev-vdW-DF2 single point on a slab in our DFT code, with a search for lower electronic states, 3 runs (112 to 146 atoms): 32 to 976 s each on 16 vCPUs (AMD EPYC, Intel Xeon).", "r²SCAN+rVV10 single point on a slab in our DFT code, with a search for lower electronic states, 2 runs (112 to 146 atoms): 96 to 706 s each on 16 vCPUs (AMD EPYC, Intel Xeon).", "optB88-vdW single point on a slab in our DFT code, with a search for lower electronic states, 2 runs (112 to 146 atoms): 53 to 88 s each on 16 vCPUs (AMD EPYC, Intel Xeon).", "RPBE single point on a slab in our DFT code, with a search for lower electronic states, 2 runs (112 to 146 atoms): 35 to 137 s each on 16 vCPUs (AMD EPYC, Intel Xeon).", "searches for saddles and their ends with a learned potential, and not DFT (146 atoms): 45 s on one shared H100.", "rev-vdW-DF2 force constants of an adsorbate by finite differences in our DFT code, 6 runs (146 atoms): 926 to 1,287 s each on 16 vCPUs (AMD EPYC, Intel Xeon)."]}